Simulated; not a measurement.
{"formula": "Hf5GaSn3", "space_group": "P6_3/mcm", "property": "plasma frequency and Fermi velocity", "method": {"name": "r²SCAN", "program": "The DFT code and BoltzTraP2 26.3.1", "known_error": "In our tests on 28 metals, its plasma frequencies missed the measured ones by 13% in the median and were mostly too high, most of all in the magnets Fe and FeSn, at 1.7 and 2.6 times the measured."}, "notes": ["BoltzTraP2 interpolated the bands from 324 irreducible k-points. The sums over the Fermi surface are at 300 K, without spin–orbit coupling. The plasma frequency is Drude's, unscreened. All electrons are taken to have one mean free path λ, which isn't calculated. Correlations that make electrons heavier are left out."], "values": {"plasma_frequency_eV": 2.93, "rms_fermi_velocity_1e5_m_per_s": 3.59, "resistivity_times_mean_free_path_1e-16_ohm_m2": 22.4, "lowest_plasma_frequency_eV": 2.36, "highest_plasma_frequency_eV": 3.82, "resistivity_times_mean_free_path_along_best_axis_1e-16_ohm_m2": 15.4, "resistivity_times_mean_free_path_along_worst_axis_1e-16_ohm_m2": 28.9}, "structure": {"cell": {"a": 8.598, "c": 5.807}, "sites": [["Hf", "4d", "1/3", "2/3", 0], ["Hf", "6g", 0.2656, 0, 0.25], ["Ga", "2b", 0, 0, 0], ["Sn", "6g", 0.6101, 0, 0.25]], "relaxed_in": "r²SCAN", "starting_structure": "a calculated one from the Materials Project"}, "ground_state": {"method": "r²SCAN", "program": "dft", "energy_above_hull_meV_per_atom": 0, "magnetic_order": "none"}, "notes_on_the_results": {"notes": ["The plasma frequency is 2.36 eV in the ab plane and 3.82 along c, with a root mean square of 2.93. On their own k-mesh, these sums have 0.52 states per eV and atom at the Fermi level.", "The resistivity times λ is 28.9 × 10⁻¹⁶ Ω m² in the ab plane and 15.4 along c, with a harmonic mean of 22.4."]}, "run_times": {"this_property": ["r²SCAN single point with band energies, 7 runs (18 atoms, 175 k-points): from 14 s (bands at 35 k-points) to 76 s (bands at 320 k-points) on 16 vCPUs (AMD EPYC), summing to 5.3 min.", "BoltzTraP2, band interpolation and Boltzmann transport, 4 runs (18 atoms, 8 bands): from 3 s (35 irreducible k-points) to 4 s (324 irreducible k-points) on 4 vCPUs (AMD EPYC), summing to 14 s.", "Together these used 85 vCPU-minutes."]}}